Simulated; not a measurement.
{"formula": "ZrIrSi2", "space_group": "Cmcm", "property": "Bader charges", "method": {"name": "r²SCAN, with Bader's analysis of the density", "program": "our DFT code", "known_error": "In our tests on over 100 crystals, our DFT code's and VASP's mean charges of an element differed by 0.01 e in the median, and by about 0.3 e at most, in perchlorates, where our DFT code's match a calculation with all the electrons."}, "notes": ["Sites are numbered by element in the order of the structure's list, and are given only where an element's atoms differ by 0.05 e or more.", "A Bader charge is not an oxidation state: in a salt it's usually smaller, and in an alloy it also counts how the atoms share the space.", "Our own script averages the atoms' charges, and gives any maximum of the density on a bond between two like atoms of a non-metal or metalloid to those atoms.", "Electrons between the atoms, as in an electride, count as an atom's unless the density has a maximum there.", "The values leave out spin–orbit coupling."], "structure": {"cell": {"a": 3.676, "b": 17.741, "c": 3.966}, "sites": [["Zr", "4c", 0, 0.0852, 0.25], ["Ir", "4c", 0, 0.3319, 0.25], ["Si", "4c", 0, 0.4637, 0.25], ["Si", "4c", 0, 0.7454, 0.25]], "relaxed_in": "r²SCAN", "starting_structure": "a calculated one from the Alexandria database"}, "values": {"mean_charges_e": {"Zr": 1.64, "Ir": -2.6, "Si": 0.48}, "charges_of_unlike_sites_e": {"Si1": -0.56, "Si2": 1.52}, "mean_basin_volumes_Å3": {"Zr": 14.2, "Ir": 25.2, "Si": 12.6}}, "ground_state": {"method": "r²SCAN", "program": "our DFT code", "energy_above_hull_meV_per_atom": 72, "magnetic_order": "none"}, "run_times": {"this_property": ["Our DFT code, r²SCAN single point with Bader charges (8 atoms, 720 k-points): 37 s on 4 vCPUs (Intel Xeon)."]}}